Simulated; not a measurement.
{"formula": "Au2InGe", "space_group": "R-3m", "property": "Bader charges", "method": {"name": "r²SCAN, with Bader's analysis of the density", "program": "our DFT code", "known_error": "In our tests on over 100 crystals, our DFT code's and VASP's mean charges of an element differed by 0.01 e in the median, and by about 0.3 e at most, in perchlorates, where our DFT code's match a calculation with all the electrons."}, "notes": ["A Bader charge is not an oxidation state: in a salt it's usually smaller, and in an alloy it also counts how the atoms share the space.", "Our own script averages the atoms' charges, and gives any maximum of the density on a bond between two like atoms of a non-metal or metalloid to those atoms.", "Electrons between the atoms, as in an electride, count as an atom's unless the density has a maximum there.", "The values leave out spin–orbit coupling."], "values": {"mean_charges_e": {"Au": -0.65, "In": 0.8, "Ge": 0.5}, "mean_basin_volumes_Å3": {"Au": 24.4, "In": 18.9, "Ge": 16.2}}, "structure": {"cell": {"a": 4.007, "c": 18.08}, "sites": [["Au", "6c", 0, 0, 0.2414], ["In", "3a", 0, 0, 0], ["Ge", "3b", 0, 0, 0.5]], "relaxed_in": "r²SCAN", "starting_structure": "a calculated one from the Alexandria database"}, "ground_state": {"method": "r²SCAN", "program": "our DFT code", "energy_above_hull_meV_per_atom": 111, "magnetic_order": "none"}, "notes_on_the_results": {"notes": ["The remaining notes are on the crystal's structure and ground state.", "Another structure of this formula, one from Alexandria in space group Pmmn, lies 67 meV per atom below the crystal."]}, "run_times": {"this_property": ["Our DFT code, r²SCAN single point with Bader charges (4 atoms, 2,916 k-points): 21 s on 4 vCPUs (Intel Xeon)."]}}